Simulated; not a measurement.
{"formula": "C8H12CuN6O4", "space_group": "P-1", "property": "effective masses", "method": {"name": "r²SCAN+rVV10 without spin–orbit coupling or phonons, as the bare bands' conductivity masses, averaged over each edge's carriers at 300 K", "program": "The DFT code and BoltzTraP2 26.3.1"}, "notes": ["A carrier's mass is the harmonic mean over directions.", "The distance to the next band is the least at one k-point, among the states within 0.1 eV of the edge.", "A density-of-states mass is that of one band with both spins which would hold as many carriers.", "The moments are held in their order, which a real crystal may have lost at 300 K. Another order, even of nearly the same energy, can halve or double a heavy mass.", "Values are capped at 50 mₑ. A heavier mass is only rough, and the interpolation's noise can make it far too light.", "Coordinates of k are in the reciprocal axes of the conventional cell.", "The remaining notes are on the crystal's structure and ground state.", "Without a U, the gap in r²SCAN+rVV10 of a compound with moments on an open d shell can be several times too narrow.", "r²SCAN+rVV10 can choose the wrong magnetic order, or give one to a crystal that really has none."], "caution": "Some of these results are doubtful; see the notes after them.", "values": {"electron_mass_mₑ": 27, "electron_masses_by_direction_mₑ": {"along a": 9.7, "at 8° from the normal to the ab plane": "over 50", "at 12° from the normal to the ac plane": "over 50"}, "electron_density_of_states_mass_mₑ": 12, "effective_density_of_conduction_states_at_300_K_per_cm3": 1e+21, "conduction_bottom_at": "Γ", "distance_to_the_next_conduction_band_of_its_spin_eV": 0.0, "distance_to_the_conduction_bottom_of_the_other_spin_eV": 0.89, "hole_mass_mₑ": 9.7, "hole_masses_by_direction_mₑ": {"at 3° from a": 3.6, "at 4° from [01−1]": 38, "at 20° from [1−1−1]": "over 50"}, "hole_density_of_states_mass_mₑ": 6.9, "effective_density_of_valence_states_at_300_K_per_cm3": 4.5e+20, "valence_top_at": "zone-boundary point k = (0.5, 0, 0.5)", "distance_to_the_next_valence_band_of_its_spin_eV": 0.0, "distance_to_the_valence_top_of_the_other_spin_eV": 0.68}, "structure": {"cell": {"a": 7.758, "b": 8.122, "c": 9.757, "alpha": 83.43, "beta": 77.97, "gamma": 78.54}, "sites": [["Cu", "2i", 0.1849, 0.4224, 0.365], ["C", "2i", 0.0718, 0.4045, 0.8133], ["C", "2i", 0.0833, 0.7308, 0.011], ["C", "2i", 0.1936, 0.6481, 0.0986], ["C", "2i", 0.207, 0.1299, 0.5843], ["C", "2i", 0.2463, 0.2399, 0.9864], ["C", "2i", 0.32, 0.0461, 0.6694], ["C", "2i", 0.3767, 0.9201, 0.2931], ["C", "2i", 0.4403, 0.2501, 0.5416], ["O", "2i", 0.0089, 0.8114, 0.6932], ["O", "2i", 0.0638, 0.6218, 0.5499], ["O", "2i", 0.4187, 0.5056, 0.3082], ["O", "2i", 0.4982, 0.2985, 0.1804], ["N", "2i", 0.0839, 0.3045, 0.9316], ["N", "2i", 0.0954, 0.5638, 0.2086], ["N", "2i", 0.1179, 0.7379, 0.5999], ["N", "2i", 0.2838, 0.257, 0.5042], ["N", "2i", 0.4596, 0.5801, 0.7788], ["N", "2i", 0.4666, 0.1245, 0.6414], ["H", "2i", 0.0784, 0.1062, 0.5758], ["H", "2i", 0.1077, 0.8049, 0.9125], ["H", "2i", 0.185, 0.4513, 0.7485], ["H", "2i", 0.2192, 0.251, 0.0992], ["H", "2i", 0.294, 0.1078, 0.9647], ["H", "2i", 0.2737, 0.8528, 0.3526], ["H", "2i", 0.3132, 0.937, 0.7427], ["H", "2i", 0.3353, 0.6413, 0.0877], ["H", "2i", 0.3283, 0.0552, 0.2935], ["H", "2i", 0.347, 0.3149, 0.936], ["H", "2i", 0.4104, 0.8836, 0.1853], ["H", "2i", 0.4634, 0.6698, 0.5006]], "relaxed_in": "r²SCAN+rVV10", "starting_structure": "a measured one from the Crystallography Open Database"}, "ground_state": {"method": "r²SCAN+rVV10", "program": "dft", "energy_above_hull_meV_per_atom": 384, "magnetic_order": "ferromagnetic", "kind_of_order_is_decided_in_this_method": false}, "notes_on_the_results": {"notes": ["Electrons, whose edge lies at Γ: 9.69 mₑ along a, 260 at 8° from the normal to the ab plane and 340 at 12° from the normal to the ac plane, with a harmonic mean of 27.3. Their density-of-states mass, that of one band with both spins which would hold as many carriers as all their valleys do, is 11.7 mₑ. At the edge's own wavevector, the next band of its spin lies 0.02 eV higher. Among the states within 0.1 eV of the edge, that vertical distance falls to zero. The other spin's edge lies about 0.89 eV higher.", "Holes, whose edge lies at the zone-boundary point k = (0.5, 0, 0.5): 3.63 mₑ at 3° from a, 38.1 at 4° from [01−1] and 160 at 20° from [1−1−1], with a harmonic mean of 9.74. Their density-of-states mass, that of one band with both spins which would hold as many carriers as all their valleys do, is 6.89 mₑ. At the edge's own wavevector, the next band of its spin lies 0.05 eV lower. Among the states within 0.1 eV of the edge, that vertical distance falls to zero. The other spin's edge lies about 0.68 eV lower.", "The gap of these bands, 1.47 eV, is well under HSE06's, 3.52, but HSE06 can overstate the gaps of such compounds, so either may be the nearer.", "The remaining notes are on the crystal's structure and ground state.", "Its volume ends 8% smaller than in the measured structure from which it began. The calculation leaves out thermal and zero-point expansion.", "The magnetic order is undecided, since the lowest states are too close to rank with confidence.", "The gap depends on the order: in r²SCAN+rVV10 and on the same k-points, another state, with opposed spins and no net moment, has a gap that is 0.09 eV wider."], "on_the_method": {"known_error": "We have no test on magnets or on crystals of molecules or on bands as narrow as its electrons' and holes', whose masses depend strongly on the functional, and whose real carriers often hop as small polarons."}}, "run_times": {"this_property": ["r²SCAN+rVV10 single point with band energies, 5 runs (62 atoms, 90 k-points, spin-polarised): from 49 s (bands at 1 k-point) to 3.8 min (bands at 301 k-points) on 16 vCPUs, summing to 14 min.", "BoltzTraP2, band interpolation and Boltzmann transport (62 atoms, 4 bands, 311 irreducible k-points): 2 s on 4 vCPUs (AMD EPYC).", "Together these used 3.7 vCPU-hours."]}}